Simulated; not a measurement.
{"formula": "AgCrZrS4", "space_group": "P2/m", "property": "band gap", "method": {"name": "HSE06, without phonons or spin–orbit coupling", "program": "dft", "known_error": "In our tests on 44 magnetic insulators of 3d metals, HSE06 missed the measured gap, mostly an edge of absorption, by 0.7 eV on average, and was usually too wide."}, "notes": ["Whether the gap is direct is judged in the zone of the magnetic cell, which is twice as large as the crystal's primitive cell and folds its bands.", "HSE06 can open a false gap in a magnetic chalcogenide, pnictide or intermetallic compound of V, Cr, Fe, Co or Ni that is really a metal, or make a real gap far too wide: in one of our tests three times the measured one.", "The remaining notes are on the crystal's structure and ground state.", "r²SCAN can choose the wrong magnetic order, or give one to a crystal that really has none."], "caution": "The crystal's structure or ground state is in some doubt; see the notes after the results.", "values": {"band_gap_eV": 1.36, "gap_type": "direct", "least_direct_gap_eV": 1.36}, "structure": {"cell": {"a": 6.176, "b": 3.613, "c": 6.457, "beta": 91.18}, "sites": [["Ag", "1a", 0, 0, 0], ["Cr", "1c", 0, 0, 0.5], ["Zr", "1h", 0.5, 0.5, 0.5], ["S", "2m", 0.319, 0, 0.2775], ["S", "2n", 0.1568, 0.5, 0.7141]], "relaxed_in": "r²SCAN", "starting_structure": "a calculated one from the Materials Project"}, "ground_state": {"method": "r²SCAN", "program": "dft", "energy_above_hull_meV_per_atom": 28, "band_gap_eV": 0.87, "magnetic_order": "antiferromagnetic"}, "notes_on_the_results": {"notes": ["The remaining notes are on the crystal's structure and ground state.", "Another structure of this formula, one from the Materials Project in space group Imma, lies 23 meV per atom below the crystal."]}, "run_times": {"this_property": ["HSE06 single point with band energies (14 atoms, 30 k-points, bands at 7 k-points, spin-polarised): 45 s on 16 vCPUs (AMD EPYC).", "PBEsol+U single point (14 atoms, 8 k-points, spin-polarised): 11 s on 4 vCPUs (AMD EPYC).", "HSE06 single point (14 atoms, 30 k-points, spin-polarised): 36 s on 16 vCPUs (AMD EPYC).", "Together these used 22 vCPU-minutes."]}}